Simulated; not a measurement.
{"formula": "Ni4AuAl5", "space_group": "P4/mmm", "property": "Bader charges", "method": {"name": "r²SCAN, with Bader's analysis of the density", "program": "our DFT code", "known_error": "In our tests on over 100 crystals, our DFT code's and VASP's mean charges of an element differed by 0.01 e in the median, and by about 0.3 e at most, in perchlorates, where our DFT code's match a calculation with all the electrons."}, "notes": ["Sites are numbered by element in the order of the structure's list, and are given only where an element's atoms differ by 0.05 e or more.", "A Bader charge is not an oxidation state: in a salt it's usually smaller, and in an alloy it also counts how the atoms share the space.", "Our own script averages the atoms' charges, and gives any maximum of the density on a bond between two like atoms of a non-metal or metalloid to those atoms.", "Electrons between the atoms, as in an electride, count as an atom's unless the density has a maximum there.", "The values leave out spin–orbit coupling."], "values": {"mean_charges_e": {"Ni": -1.92, "Au": -1.46, "Al": 1.83}, "charges_of_unlike_sites_e": {"Ni1": -1.96, "Ni2": -1.87, "Al1": 1.87, "Al2": 1.77, "Al3": 1.85}, "mean_basin_volumes_Å3": {"Ni": 18.0, "Au": 22.8, "Al": 6.2}}, "structure": {"cell": {"a": 2.888, "c": 15.096}, "sites": [["Ni", "2g", 0, 0, 0.2177], ["Ni", "2g", 0, 0, 0.4067], ["Au", "1a", 0, 0, 0], ["Al", "1d", 0.5, 0.5, 0.5], ["Al", "2h", 0.5, 0.5, 0.1254], ["Al", "2h", 0.5, 0.5, 0.3127]], "relaxed_in": "r²SCAN", "starting_structure": "a calculated one from the Alexandria database"}, "ground_state": {"method": "r²SCAN", "program": "our DFT code", "energy_above_hull_meV_per_atom": 30, "magnetic_order": "none"}, "run_times": {"this_property": ["Our DFT code, r²SCAN single point with Bader charges (10 atoms, 676 k-points): 33 s on 4 vCPUs (AMD EPYC)."]}}